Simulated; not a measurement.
{"formula": "Mn7FeO10Cl3", "space_group": "Fm-3m", "property": "magnetic ground state among collinear orders", "method": {"name": "r²SCAN+U (U = 1.7 eV on Mn and 2.5 eV on Fe)", "program": "dft", "known_error": "On oxides and halides with a U in our tests, it told rightly whether a magnet has a net moment or is an antiferromagnet in 158 of 184, missed measured ordered moments by 0.3 μB on average, and gave an order to 10 of 11 that really have none. Its competing phases and elements may have used any of our builds. Put on one zero, their energies agreed within 0.13 meV per atom in nine of ten, but about one magnetic run in fifty ended in another state."}, "notes": ["The moments are spins alone, and a site's is that within a sphere whose radius is about 0.4 of its atom's shortest bond.", "A label such as Mn1 counts that element's sites, in the structure's order.", "In our tests on oxides, the gap in r²SCAN with a U missed measured ones by 0.5 eV on average, and was about as often too wide as too narrow."], "caution": "Some of these results are doubtful; see the notes after them.", "structure": {"cell": {"a": 13.144}, "sites": [["Mn", "4a", 0, 0, 0], ["Mn", "4b", 0.5, 0.5, 0.5], ["Mn", "48h", 0, 0.1761, 0.1761], ["Fe", "8c", 0.25, 0.25, 0.25], ["O", "32f", 0.1006, 0.1006, 0.1006], ["O", "48g", 0.0955, 0.25, 0.25], ["Cl", "24e", 0.3037, 0, 0]], "relaxed_in": "r²SCAN+U (U = 1.7 eV on Mn and 2.5 eV on Fe)", "starting_structure": "a calculated one from the Materials Project"}, "values": {"magnetic_order": "ferrimagnetic", "kind_of_order_is_decided_in_this_method": false, "net_moment_μB_per_formula_unit": 19.0, "magnetisation_T": 0.78, "site_moments_μB": {"Mn1": 4.37, "Mn2": -4.52, "Mn3": 3.23, "Fe": -4.04, "O2": -0.04, "Cl": 0.09}, "list_of_orders": [{"order": "the ground state's order (spins opposed in none of the Mn3–Mn3 pairs at 2.77 Å, none of the Mn1–Mn3 pairs at 3.27 Å and all of the Fe–Mn3 pairs at 3.57 Å)", "energy_meV_per_magnetic_atom": -40}, {"order": "spins opposed in half of the Mn3–Mn3 pairs at 2.77 Å, none of the Mn1–Mn3 pairs at 3.27 Å and 3/4 of the Fe–Mn3 pairs at 3.57 Å", "energy_meV_per_magnetic_atom": -40}, {"order": "spins opposed in all of the Mn3–Mn3 pairs at 2.77 Å, half of the Mn1–Mn3 pairs at 3.27 Å and half of the Fe–Mn3 pairs at 3.57 Å", "energy_meV_per_magnetic_atom": -36}, {"order": "Fe opposed to Mn (spins opposed in none of the Mn3–Mn3 pairs at 2.77 Å, none of the Mn1–Mn3 pairs at 3.27 Å and all of the Fe–Mn3 pairs at 3.57 Å)", "energy_meV_per_magnetic_atom": -33}, {"order": "parallel spins", "energy_meV_per_magnetic_atom": 0}]}, "ground_state": {"method": "r²SCAN+U", "program": "dft", "energy_above_hull_meV_per_atom": 0}, "notes_on_the_results": {"notes": ["By their coarse meshes of k-points, the list's energies can be several meV off.", "The magnetic order is undecided, since the lowest states are too close to rank with confidence. One of them has opposed spins and no net moment, and the values are for another. Spins are parallel out to 3.27 Å, and opposed in all of the Fe–Mn3 pairs at 3.56 Å and in none of the Mn3–Mn3 pairs at 4.63 Å.", "No state is clearly lower than this one, of those found from 67 collinear starts. The list's distances and energies, per Mn or Fe atom, are from rougher runs with fewer k-points, on the structure relaxed from parallel spins. With the two compared states relaxed and with the full k-points, this state lies 42 meV per Mn or Fe atom below parallel spins. The gap depends on the order: in r²SCAN+U and on the same k-points, another state, with opposed spins and no net moment, has a gap that is 0.23 eV wider. The list leaves out further states, from −36 up.", "The electrons with a U may settle in several states, and this is the lowest that a search found in this cell."]}}